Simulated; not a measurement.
{"property": "adsorption energy", "adsorbate": "GeH4", "adsorbate_name": "germane", "adsorbate_formula": "H4Ge", "surface": "a free monolayer of WS₂", "series": ["Adsorption of the compounds MH4 on a free monolayer of WS₂, changing the central atom M", "Adsorption of GeH4 on layered materials, changing the material"], "definition": "The energy of the slab with one adsorbate, less those of the relaxed clean slab and the free adsorbate, so that a negative one means binding. It has no zero-point, thermal or spin–orbit term.", "method": "Plane-wave PAW DFT, with a dipole correction and Gaussian smearing of 0.01 eV, extrapolated to none. r²SCAN+rVV10 relaxed the slabs at a cutoff of 570 eV with a shifted 2×2 mesh. rev-vdW-DF2, RPBE-D3, HSE06-D3 and ωB97M-V are self-consistent single points on those structures, at 510 eV (570 for ωB97M-V). D3 is the dftd3 library's, with zero damping for RPBE and Becke–Johnson damping for HSE06. The free adsorbate is in a box, at Γ. The DFT code's cutoffs are the middle of a smooth edge, and its single points have its search for lower electronic states. The slab's runs have no spin, and that with the adsorbate was tested for a magnetic state.", "slab": "The sheet has the bulk crystal's lattice, and one atom is held so that it can't drift. Its cell has 32 S and 16 W, and one adsorbate on one side, which is 0.72 per nm².", "search": "The learned potential PET-MAD with D3 proposed poses from 80 starts and 48 further moves. DFT took a few steps in 10 trials, and went on to relax 4. The search was for the whole molecule, and didn't look for its reactions, whose products may lie much lower. Starts were put in contact, so a barrier may lie between the gas and a structure here.", "known_errors": "Against 9 measured energies of hydrocarbons, N₂ and CO on graphite or graphene, r²SCAN+rVV10 passed our check. It missed them by 0.01 eV on average (3% of their mean), and changes between like cases by 0.02 eV (7%). The other methods' errors in the energies were 6% in rev-vdW-DF2 and 6% in RPBE-D3. None of those adsorbates had Ge, so this case counts as unchecked. In 76 adsorptions of molecules on silicon and, less often, its oxide and nitride, mostly weak ones, the mean differences from our values corrected to CCSD(T) were 8% (0.05 eV) for r²SCAN+rVV10, 10% for rev-vdW-DF2, 12% for ωB97M-V, 15% for RPBE-D3 and 17% for HSE06-D3. In 70 random cases, two searches that were at least as thorough as this one differed by over 0.05 eV in five (by up to 1.2 eV, or about 50%), and in a sixth only one of them found a minimum with the molecule whole. So a lower structure is missed in a few per cent or more. In 25 cases, 1.3 to 2 times the area moved the energy by 0.02 eV on average (1%), and 0.19 at most. In 27 cases on nine crystalline faces, a slab half as thick again moved it by 0.01 eV on average (1%) and 0.08 at most, but on rutile TiO₂(110) the thickness moved it by up to 0.3 eV (12%).", "adsorption_energy_eV": {"r²SCAN+rVV10": -0.18, "rev-vdW-DF2": -0.19, "RPBE-D3": -0.23, "HSE06-D3": -0.33, "ωB97M-V": -0.23}, "agreement": "The 5 functionals agree on the sign. They span 0.15 eV, or 83% of r²SCAN+rVV10's value.", "in_r²SCAN+rVV10": {"geometry": {"about": "A bond here is a distance within 0.4 Å of the sum of two covalent radii, or 0.3 Å with H.", "binding": "No atom of it is within bonding distance of the surface, and it has no ordinary hydrogen bond.", "pair_that_comes_nearest_to_a_bond_ang": {"adsorbate Ge to surface S": 3.52}, "height_of_its_lowest_Ge_over_the_outermost_S_ang": 3.5, "its_most_changed_bonds_free_and_adsorbed_ang": {"Ge–H": [[1.519, 1.522], [1.519, 1.522], [1.519, 1.522], [1.52, 1.522]]}, "largest_move_in_the_slab_but_for_H_ang": {"W": 0.01}, "shortest_distance_to_its_periodic_images_ang": 10.2}, "parts_of_the_energy_eV": {"straining_the_slab": 0.0, "straining_the_adsorbate": 0.0, "joining_the_two_in_those_shapes": -0.18}, "rVV10's_term_within_the_whole_eV": -0.14, "bader_charges_e": {"net_on_the_adsorbate's_atoms": 0.0}, "dipole_of_the_free_adsorbate_debye": 0.0, "shift_of_the_vacuum_level_on_adsorption_eV": -0.01, "vibrations": {"about": "Harmonic and unscaled. The slab is fixed. Modes against the surface are rough, and those under 100 cm⁻¹ aren't listed.", "free_per_cm": [2177, 2176, 2176, 2163, 942, 941, 822, 820, 820], "adsorbed_per_cm": [2164, 2161, 2160, 2147, 935, 934, 816, 816, 814, 166, 164], "change_of_zero_point_energy_on_adsorption_eV": 0.02}, "structure": {"about": "In Å, from the slab's nearest atom, with z along the outward normal.", "cell_ang": [[12.682, 0.0, 0.0], [-6.341, 10.983, 0.0], [0.0, 0.0, 20.0]], "adsorbate": ["Ge 0.16 0.22 3.51", "H 1.39 0.88 2.89", "H -1.09 0.92 3.02", "H 0.24 0.32 5.03", "H 0.13 -1.25 3.10"], "nearest_atoms_of_the_slab": ["S 0.00 0.00 0.00", "S 1.58 2.75 0.01", "S 3.17 0.00 0.01", "S -1.58 2.75 0.01", "S 1.58 -2.74 0.01", "S -3.17 0.00 0.01", "S -1.58 -2.74 0.01", "W 1.59 0.92 -1.56", "W -1.59 0.92 -1.56", "W 0.00 -1.83 -1.56"]}}, "orbital_levels_from_the_vacuum_eV": {"about": "A thin slab's edges differ from a thick crystal's, and may be those of either face. An empty level within 1.2 eV of the vacuum is left out.", "r²SCAN+rVV10": {"clean_slab_over_the_whole_zone": {"highest_filled": -5.95, "lowest_empty": -3.98}, "free_adsorbate": {"highest_filled": -8.66}, "clean_slab_on_the_mesh": {"highest_filled": -6.01, "lowest_empty": -3.9}, "with_the_adsorbate_on_the_mesh": {"highest_filled": -5.99, "lowest_empty": -3.89, "shares_of_those_on_the_adsorbate": [0.01, 0.0]}}, "HSE06": {"clean_slab_over_the_whole_zone": {"highest_filled": -6.12, "lowest_empty": -3.79}, "free_adsorbate": {"highest_filled": -9.25}, "clean_slab_on_the_mesh": {"highest_filled": -6.19, "lowest_empty": -3.69}, "with_the_adsorbate_on_the_mesh": {"highest_filled": -6.19, "lowest_empty": -3.69, "shares_of_those_on_the_adsorbate": [0.0, 0.0]}}}, "runs_below": "They are those on the slab with its adsorbate, and any that ran out of memory. The references' had like inputs, and are left out with their warnings. The first steps were stopped after six on purpose, which the DFT code can call a failure.", "run_times": ["search for poses with the learned potential PET-MAD-S 1.6.0 and D3 (53 atoms): 314 s on 16 vCPUs (AMD EPYC).", "r²SCAN+rVV10 first steps from several poses in the DFT code, 3 runs (53 atoms): 139 to 400 s each on 8 vCPUs (AMD EPYC).", "r²SCAN+rVV10 relaxation, 3 runs (53 atoms): 52 to 98 s each on 8 vCPUs (Intel Xeon).", "r²SCAN+rVV10 forces at displaced structures, for vibrations, in the DFT code (53 atoms): 2,356 s on 8 vCPUs (Intel Xeon).", "r²SCAN+rVV10 single point, 2 runs (53 atoms): 377 to 521 s each on 8 vCPUs (Intel Xeon).", "rev-vdW-DF2 and RPBE single points (53 atoms): 88 s on 8 vCPUs (Intel Xeon).", "HSE06 single point (53 atoms): 1,152 s on 8 vCPUs (Intel Xeon).", "run in the DFT code that needed more memory: 1,363 s on 8 vCPUs (AMD EPYC).", "ωB97M-V single point (53 atoms): 2,643 s on 16 vCPUs (Intel Xeon)."]}